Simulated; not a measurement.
{"material": "amorphous SiO₂/largely crystalline HfO₂ with an oxide layer of 50% Al and 50% Mg", "family": "dipole layers between amorphous silica and largely crystalline hafnia", "design": {"dopant": "Al", "codopant": "Mg", "share": 50}, "added_cations_1e14_per_cm2": {"Al": 3.63, "Mg": 3.63}, "method": "Learned potentials made this structure. NEP89 quenched the two films, and PET-MAD relaxed them, and then, with every mass set to 25 u, melted the middle of the stack at 5000 K, held it at 3200 K for 4.5 ps, cooled it to 1400 K in 9 ps and then to 100 K, and relaxed it. r²SCAN at 500 eV (PAW, Γ point, dipole correction) then relaxed it for up to 12 steps, towards 0.12 eV/Å. Atoms tagged 0 stayed where the potentials put them, and those tagged 2 moved as one body. The undoped stacks' and crystalline oxides' values were calculated beforehand in the DFT code, with the same PAW files. A threshold shift is the vacuum step of a blank, which is the same stack with a layer of HfO₂, less this stack's.", "check_against_measurements": "This method missed its check: for six elements, differences between mean shifts were 0.32 V off, where 0.25 was allowed and predicting no change gives 0.44. That supports a large change's direction, and not its size. The other quantities are unchecked. Measured with Al alone, in other stacks: +40 mV for each 10¹⁴/cm² (Suarez-Segovia et al., IEEE Electron Device Letters), and +0.12 V for 0.56 nm of its oxide (Zheng et al., IEEE Transactions on Electron Devices, 2022).", "limits": "There is no silicon channel, gate metal or fixed charge, and the layer was put at the interface by hand. The potentials have no explicit long-range electrostatics. PET-MAD's energies favour large dipoles more than r²SCAN's do, so it probably exaggerates differences between layers. The slab's free faces can set its gap. The melt's height is fixed by an assumed volume for each oxide, which the added thickness mostly repeats.", "note": "This is one small glass. Its step scatters from glass to glass by 0.6 to 1.2 V, depending on the layer, so only the mean of many is a prediction. A state's shares are as the DFT code divides it among the atoms, and another division would give other shares.", "zero_of_the_shifts": "The blank only adds HfO₂ to HfO₂, which should shift nothing, yet its vacuum step lies 0.26 ± 0.05 V from that of the stack with no layer, for an unknown cause. So the zero of these shifts is unsure by about that much, and those from the blank were mostly more negative than the measured ones.", "threshold_shift_of_all_cells_V": {"mean": -0.264, "standard_error": 0.083, "cells": 128, "mean_from_the_stack_with_no_layer": 0.0}, "r2SCAN": {"vacuum_step_hafnia_less_silica_eV": -0.971, "slab_gap_eV": 4.288, "highest_filled_state_shares": {"Si": 0.0, "O": 0.95, "Hf": 0.04, "Mg": 0.01, "Al": 0.0}, "lowest_empty_state_shares": {"Si": 0.02, "O": 0.46, "Hf": 0.5, "Mg": 0.01, "Al": 0.01}, "threshold_shift_V": -0.296, "largest_force_left_eV_per_angstrom": 0.086, "dopants": {"Al": {"effective_coordination_number": 4.44, "oxygen_bond_angstrom": 1.835, "share_of_its_oxygens_on_Si": 0.31, "share_of_its_oxygens_on_Hf": 0.56}, "Mg": {"effective_coordination_number": 4.46, "oxygen_bond_angstrom": 2.018, "share_of_its_oxygens_on_Si": 0.33, "share_of_its_oxygens_on_Hf": 0.61}}, "Si_O_Si_bridges": 41, "oxygens_on_one_Si": 14, "O_O_bonds": 0}, "structure_from_the_learned_potentials": {"cell_angstrom": [10.5, 10.5, 28.0], "elements": "Si O Si O O O O O O Si O O Si O O O Si O O O Si O O O Si O O O O O Si O Si Si Si Si Si Si O O O O O Si Si O O O Si O O Si O Si Si O O Si O Si O O O O Si O O O O O Si O O O O Hf O O O O Hf O O Hf O Hf Hf O O O O O Hf O Hf O Hf O Hf Hf Hf O Hf O Hf O Hf O Hf O O Hf O O Hf O Hf O O O O O O Hf Hf Hf Hf O O O O Hf O O O O O O O O O Hf O O Mg Mg O Al O O Al Mg O O Mg O O O Al O O Al", "tags": "110101100111101110000000111110101111000111001001001010011001101110010001122221121222121211112112111212122211222112112211121112211222222211112212111111111111111111", "positions_angstrom": [[9.519, 5.47, 15.52], [6.92, 0.417, 17.028], [9.562, 9.841, 6.411], [7.279, 8.098, 14.668], [8.583, 8.67, 5.803], [0.558, 7.089, 19.213], [0.65, 1.765, 11.719], [3.155, 3.699, 7.966], [9.185, 4.072, 5.706], [2.399, 5.658, 11.327], [2.296, 0.244, 10.13], [1.566, 8.368, 9.507], [7.933, 7.672, 9.596], [2.905, 9.26, 7.699], [4.242, 8.975, 9.867], [6.197, 3.278, 10.151], [2.779, 9.4, 9.3], [1.441, 1.63, 7.402], [7.373, 2.01, 5.886], [2.531, 6.176, 7.416], [7.741, 3.559, 6.337], [5.068, 5.57, 7.696], [2.299, 7.861, 5.475], [6.284, 1.317, 8.157], [1.544, 0.355, 11.61], [1.116, 3.046, 9.625], [8.188, 6.099, 9.985], [5.178, 3.58, 12.715], [8.311, 10.111, 12.141], [8.574, 0.166, 7.428], [8.987, 1.421, 15.276], [7.752, 3.458, 7.993], [5.432, 9.158, 10.955], [7.091, 2.416, 9.082], [6.461, 3.501, 11.744], [7.485, 0.754, 11.399], [7.122, 0.737, 6.901], [2.515, 6.272, 5.798], [0.587, 4.054, 7.421], [2.637, 0.354, 12.788], [6.008, 0.179, 10.98], [3.209, 5.536, 9.868], [2.121, 0.061, 5.498], [1.067, 1.28, 5.833], [8.684, 5.559, 11.474], [4.037, 5.784, 5.321], [10.129, 0.573, 5.498], [1.129, 6.744, 11.285], [3.575, 5.255, 8.25], [0.416, 9.106, 6.923], [7.388, 4.768, 12.08], [7.108, 8.424, 6.502], [5.368, 3.642, 15.348], [5.492, 5.781, 6.135], [1.964, 9.177, 6.372], [9.465, 8.247, 9.954], [4.748, 8.896, 12.428], [1.657, 3.068, 8.138], [7.347, 8.009, 8.061], [0.592, 3.303, 11.109], [6.71, 8.205, 10.566], [6.373, 9.893, 6.342], [3.433, 5.914, 12.563], [1.75, 4.208, 11.827], [0.47, 8.152, 10.652], [0.985, 2.749, 5.124], [1.237, 5.369, 5.25], [8.081, 1.516, 10.053], [6.233, 7.219, 5.869], [6.572, 4.59, 5.809], [0.334, 4.105, 5.821], [9.832, 3.953, 16.076], [7.527, 1.616, 19.27], [2.323, 8.178, 21.056], [0.56, 3.245, 22.871], [4.072, 7.065, 21.343], [5.818, 5.658, 20.857], [3.719, 1.278, 16.997], [3.986, 1.683, 19.345], [7.576, 0.438, 22.808], [5.86, 7.901, 18.535], [4.068, 3.249, 22.869], [0.567, 0.436, 22.814], [4.066, 1.814, 21.344], [3.504, 8.884, 14.843], [0.572, 7.062, 21.349], [9.366, 5.953, 18.775], [7.564, 3.248, 22.867], [8.564, 4.17, 18.173], [0.653, 4.674, 18.68], [9.427, 1.388, 16.906], [10.377, 8.462, 14.784], [9.315, 4.398, 22.444], [9.703, 9.114, 17.774], [3.774, 3.186, 16.594], [2.311, 0.401, 20.859], [10.46, 3.017, 17.852], [6.206, 5.772, 17.244], [5.709, 0.87, 18.582], [2.314, 4.397, 22.444], [0.943, 3.54, 14.737], [5.816, 2.929, 21.049], [8.825, 8.676, 13.551], [4.065, 5.689, 22.81], [0.562, 1.811, 21.342], [4.078, 8.497, 22.871], [8.534, 0.08, 18.345], [0.79, 1.566, 19.026], [5.817, 4.399, 22.438], [7.572, 8.498, 22.869], [5.823, 8.181, 21.048], [2.293, 6.024, 18.672], [2.967, 3.893, 14.675], [9.315, 5.658, 20.863], [0.53, 8.323, 16.615], [5.128, 6.159, 14.512], [9.325, 9.65, 22.44], [9.326, 8.179, 21.056], [4.271, 9.558, 18.333], [3.465, 4.506, 18.071], [5.311, 0.469, 14.338], [0.577, 8.494, 22.876], [2.417, 7.27, 17.047], [2.546, 0.511, 18.549], [7.079, 3.911, 16.644], [7.568, 1.814, 21.338], [5.825, 9.647, 22.439], [7.611, 6.924, 19.198], [5.464, 8.167, 16.564], [5.82, 0.405, 20.857], [7.563, 5.69, 22.816], [7.572, 7.064, 21.343], [4.069, 0.438, 22.812], [2.313, 2.926, 21.059], [9.321, 0.404, 20.853], [2.308, 5.653, 20.861], [8.985, 6.88, 12.406], [5.718, 3.069, 17.861], [6.951, 9.495, 18.985], [9.761, 4.267, 11.263], [0.566, 5.686, 22.821], [2.324, 9.647, 22.444], [1.579, 2.977, 16.597], [9.314, 2.932, 21.051], [6.578, 9.87, 15.406], [6.087, 2.191, 14.124], [4.207, 6.822, 19.221], [4.385, 4.682, 13.874], [7.155, 2.094, 12.348], [7.73, 2.49, 15.249], [3.555, 8.748, 16.648], [5.287, 4.836, 18.933], [1.965, 9.728, 17.08], [8.464, 10.478, 14.783], [4.065, 7.45, 13.576], [7.897, 5.533, 15.352], [0.117, 5.366, 14.338], [10.284, 1.956, 14.437], [6.388, 6.754, 15.585], [9.898, 6.487, 16.763], [0.601, 9.451, 11.696], [3.984, 10.123, 13.636]]}, "structure_after_r2SCAN": {"cell_angstrom": [10.5, 10.5, 28.0], "elements": "Si O Si O O O O O O Si O O Si O O O Si O O O Si O O O Si O O O O O Si O Si Si Si Si Si Si O O O O O Si Si O O O Si O O Si O Si Si O O Si O Si O O O O Si O O O O O Si O O O O Hf O O O O Hf O O Hf O Hf Hf O O O O O Hf O Hf O Hf O Hf Hf Hf O Hf O Hf O Hf O Hf O O Hf O O Hf O Hf O O O O O O Hf Hf Hf Hf O O O O Hf O O O O O O O O O Hf O O Mg Mg O Al O O Al Mg O O Mg O O O Al O O Al", "tags": "110101100111101110000000111110101111000111001001001010011001101110010001122221121222121211112112111212122211222112112211121112211222222211112212111111111111111111", "positions_angstrom": [[9.494, 5.433, 15.194], [6.893, 0.414, 16.704], [9.562, 9.841, 6.411], [7.317, 8.053, 14.438], [8.583, 8.67, 5.803], [0.525, 7.085, 18.853], [0.534, 1.631, 11.563], [3.155, 3.699, 7.966], [9.185, 4.072, 5.706], [2.308, 5.532, 11.287], [2.274, 0.148, 10.076], [1.677, 8.212, 9.524], [7.957, 7.611, 9.55], [2.905, 9.26, 7.699], [4.32, 8.933, 9.747], [6.142, 3.27, 10.052], [2.816, 9.319, 9.288], [1.441, 1.63, 7.402], [7.373, 2.01, 5.886], [2.531, 6.176, 7.416], [7.741, 3.559, 6.337], [5.068, 5.57, 7.696], [2.299, 7.861, 5.475], [6.284, 1.317, 8.157], [1.476, 0.258, 11.521], [1.14, 3.048, 9.617], [8.184, 6.021, 9.867], [5.103, 3.529, 12.528], [8.387, 10.103, 11.919], [8.574, 0.166, 7.428], [8.972, 1.402, 14.992], [7.752, 3.458, 7.993], [5.481, 9.117, 10.859], [7.086, 2.423, 9.043], [6.424, 3.476, 11.632], [7.51, 0.747, 11.27], [7.122, 0.737, 6.901], [2.515, 6.272, 5.798], [0.587, 4.054, 7.421], [2.56, 0.33, 12.698], [6.048, 0.137, 10.853], [3.165, 5.459, 9.86], [2.121, 0.061, 5.498], [1.067, 1.28, 5.833], [8.652, 5.494, 11.365], [4.037, 5.784, 5.321], [10.129, 0.573, 5.498], [1.028, 6.579, 11.2], [3.575, 5.255, 8.25], [0.416, 9.106, 6.923], [7.339, 4.745, 11.98], [7.108, 8.424, 6.502], [5.334, 3.613, 15.097], [5.492, 5.781, 6.135], [1.964, 9.177, 6.372], [9.51, 8.156, 9.826], [4.721, 8.861, 12.286], [1.657, 3.068, 8.138], [7.347, 8.009, 8.061], [0.504, 3.196, 11.059], [6.757, 8.137, 10.554], [6.373, 9.893, 6.342], [3.342, 5.84, 12.487], [1.643, 4.083, 11.863], [0.48, 8.023, 10.571], [0.985, 2.749, 5.124], [1.237, 5.369, 5.25], [8.118, 1.553, 9.968], [6.233, 7.219, 5.869], [6.572, 4.59, 5.809], [0.334, 4.105, 5.821], [9.842, 3.93, 15.757], [7.492, 1.607, 18.928], [2.285, 8.158, 20.701], [0.522, 3.225, 22.516], [4.034, 7.045, 20.988], [5.78, 5.638, 20.502], [3.692, 1.199, 16.654], [3.944, 1.67, 18.991], [7.538, 0.418, 22.453], [5.843, 7.87, 18.22], [4.03, 3.229, 22.515], [0.529, 0.416, 22.459], [4.028, 1.794, 20.99], [3.441, 8.836, 14.627], [0.534, 7.042, 20.995], [9.333, 5.935, 18.43], [7.526, 3.228, 22.512], [8.544, 4.148, 17.843], [0.615, 4.66, 18.355], [9.412, 1.358, 16.61], [10.411, 8.457, 14.508], [9.276, 4.378, 22.089], [9.62, 9.058, 17.437], [3.733, 3.121, 16.335], [2.272, 0.382, 20.504], [10.441, 2.995, 17.536], [6.203, 5.755, 16.958], [5.682, 0.841, 18.241], [2.276, 4.377, 22.09], [0.938, 3.526, 14.42], [5.778, 2.909, 20.694], [8.848, 8.668, 13.328], [4.027, 5.669, 22.456], [0.524, 1.791, 20.987], [4.04, 8.477, 22.516], [8.517, 0.059, 18.045], [0.736, 1.532, 18.716], [5.779, 4.379, 22.084], [7.534, 8.478, 22.514], [5.785, 8.162, 20.693], [2.26, 5.982, 18.349], [2.953, 3.882, 14.479], [9.277, 5.638, 20.509], [0.503, 8.276, 16.344], [5.145, 6.127, 14.266], [9.287, 9.63, 22.085], [9.288, 8.159, 20.701], [4.227, 9.513, 18.035], [3.419, 4.465, 17.78], [5.298, 0.404, 14.108], [0.539, 8.474, 22.522], [2.396, 7.219, 16.732], [2.499, 0.484, 18.233], [7.061, 3.875, 16.366], [7.529, 1.794, 20.983], [5.787, 9.627, 22.085], [7.594, 6.913, 18.86], [5.451, 8.14, 16.262], [5.782, 0.385, 20.502], [7.525, 5.67, 22.462], [7.534, 7.045, 20.989], [4.031, 0.418, 22.458], [2.275, 2.906, 20.704], [9.283, 0.384, 20.498], [2.27, 5.633, 20.506], [8.971, 6.832, 12.246], [5.675, 3.049, 17.566], [6.927, 9.481, 18.644], [9.686, 4.164, 11.171], [0.528, 5.666, 22.466], [2.286, 9.627, 22.09], [1.549, 2.913, 16.302], [9.276, 2.912, 20.696], [6.572, 9.808, 15.143], [6.032, 2.128, 13.942], [4.168, 6.801, 18.878], [4.377, 4.647, 13.703], [7.132, 2.072, 12.219], [7.716, 2.472, 14.977], [3.517, 8.71, 16.409], [5.242, 4.822, 18.596], [1.911, 9.68, 16.82], [8.452, 10.456, 14.511], [4.023, 7.402, 13.404], [7.872, 5.476, 15.056], [0.106, 5.356, 14.026], [10.268, 1.939, 14.156], [6.405, 6.722, 15.318], [9.869, 6.452, 16.43], [0.584, 9.324, 11.614], [3.936, 10.083, 13.47]]}, "run_times": ["melt and quench of 2 cells with the learned potential PET-MAD, 64 runs (162 atoms): 2,383 to 5,736 s each on 4 vCPUs (AMD EPYC, Intel Xeon).", "r²SCAN relaxation, 128 runs (162 atoms): 90 to 1,083 s each on 16 vCPUs (AMD EPYC, Intel Xeon).", "HSE06 single point, 4 runs (162 atoms): 473 to 665 s each on 16 vCPUs (AMD EPYC, Intel Xeon)."]}